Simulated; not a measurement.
{"formula": "Cu2GaBS4", "space_group": "I-4", "property": "relaxed structure and formation energy", "method": {"name": "r²SCAN", "program": "dft", "known_error": "On compounds other than oxides and halides in our tests, it missed measured formation enthalpies by 0.06 eV per atom and volumes by 1.6% on average. Its competing phases and elements may have used one too. Put on one zero, their energies agreed within 0.13 meV per atom in nine of ten, but about one magnetic run in fifty ended in another state."}, "notes": ["A learned potential took the relaxation's first steps, and DFT finished it. No distortion of lower symmetry was looked for, except any that an order of spins or orbitals brings, so the crystal may be unstable against one.", "The hull is built from a list of measured and predicted phases of these elements, in the same method. Most of those were relaxed by a learned potential and then loosely by DFT, which in a few left the potential's cell as it was.", "In our tests the cohesive energies of 22 transition metals missed by 0.4 eV per atom on average, and a compound carries its elements' errors in proportion.", "A label such as Cu1 counts that element's sites, in the structure's order.", "Our list of phases has no other structure of this formula, so none was compared.", "r²SCAN puts Cu's and Ag's filled d levels too high, so such a compound's gap is typically 0.6 to 1.1 eV too narrow, and can close."], "values": {"formation_energy_eV_per_atom": -0.57, "energy_above_hull_meV_per_atom": 9, "cohesive_energy_eV_per_atom": 4.15, "band_gap_eV": 2.2, "gap_is_direct": true, "least_direct_gap_eV": 2.2, "density_g_per_cm3": 4.29, "volume_Å3_per_atom": 16.25, "magnetic_order": "none", "dimensions_of_bonding": 3, "is_polar": false, "nearest_neighbours_Å": {"B–S": 1.95, "Cu–S": 2.26, "Ga–S": 2.29}, "neighbours": {"Cu1": "4 S at 2.26 Å [CuS₄ tetrahedron]", "Cu2": "4 S at 2.32 Å [CuS₄ tetrahedron, angles 103 to 123°]", "Ga": "4 S at 2.29 Å [GaS₄ tetrahedron]", "B": "4 S at 1.95 Å", "S": "1 B at 1.95 Å, 2 Cu at 2.26 and 2.32 Å and 1 Ga at 2.29 Å"}, "shortest_distances_of_other_pairs_Å": {"Cu–Cu": 3.56, "Cu–Ga": 3.56}, "lowest_mixture_of_other_formulas": [{"formula": "CuBS2", "space_group": "I-42d", "share_of_atoms": 0.5, "formation_energy_eV_per_atom": -0.446, "structure_is_from": "the Materials Project"}, {"formula": "CuGaS2", "space_group": "I-42d", "share_of_atoms": 0.5, "formation_energy_eV_per_atom": -0.712, "structure_is_from": "the Materials Project"}], "energy_above_that_mixture_meV_per_atom": 9}, "structure": {"cell": {"a": 5.138, "c": 9.851}, "sites": [["Cu", "2a", 0, 0, 0], ["Cu", "2c", 0, 0.5, 0.25], ["Ga", "2b", 0, 0, 0.5], ["B", "2d", 0, 0.5, 0.75], ["S", "8g", 0.2185, 0.2778, 0.8627]], "relaxed_in": "r²SCAN", "before_relaxation": {"source": "a calculated one from the Open Quantum Materials Database", "space_group": "I-4", "cell": {"a": 5.198, "c": 9.853}, "sites": [["Cu", "2a", 0, 0, 0], ["Cu", "2c", 0, 0.5, 0.25], ["Ga", "2b", 0, 0, 0.5], ["B", "2d", 0, 0.5, 0.75], ["S", "8g", 0.2167, 0.2785, 0.8622]]}}, "notes_on_the_results": {"notes": ["Through its 4 S, each Cu shares corners with 4 Cu (Cu–S–Cu 102°), 4 Ga and 4 B. Through its 4 S, Ga shares corners with 8 Cu and 4 B. Through its 4 S, B shares corners with 8 Cu and 4 Ga.", "The formation energy is relative to fcc Cu, α-Ga, α-rhombohedral B and orthorhombic S₈.", "No moments survive from a start with parallel spins.", "The band gap is direct, at Γ."]}, "run_times": {"relaxation_and_ground_state": ["The learned potential PET-MAD, first guess at the structure, which DFT may not use (8 atoms): 9 s on 4 vCPUs (Intel Xeon).", "r²SCAN single point, 2 runs (8 atoms): 7 s (300 k-points) and 9 s (75 k-points, spin-polarised) on 4 vCPUs (Intel Xeon).", "r²SCAN relaxation (8 atoms, 75 k-points, 4 steps): 5 s on 4 vCPUs (AMD EPYC 9R45).", "r²SCAN single point with band energies, 2 runs (8 atoms, 75 k-points): 5 s (bands at 8 k-points) and 10 s (bands at 80 k-points) on 4 vCPUs (AMD EPYC).", "Together these used 3.0 vCPU-minutes."]}}